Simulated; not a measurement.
{"material": "amorphous Ga₀.₆Ba₀.₄O₁.₃ on 4H-SiC", "family": "amorphous insulators on GaN and silicon carbide", "design": {"channel": "4H-SiC", "host": "Ga", "guest": "Ba", "share": 0.4, "nitrogen": 0}, "what": "one periodic stack of amorphous Ga₀.₆Ba₀.₄O₁.₃ and 4H-SiC(0001), with two interfaces", "formula": "Ba17Ga26C120H24O68Si120", "method": "Quenched from the melt with the learned potential PET-MAD, and partly relaxed in r²SCAN with the channel's inner planes held. The barriers use this stack's line-up, HSE06 edges for the channel, and dielectric-dependent PBE0 edges for the vibrating glass. The channel is two mirrored halves, whose backs are capped with hydrogen and face each other across a gap.", "check_against_measurements": {"summary": "Barriers for holes were compared with 18 photoemission values from three groups, mostly of simple oxides on GaN. A change of insulator within one group's values was 0.63 eV off, against 1.03 eV for predicting no change, but among the metal oxides alone it was hardly better than predicting no change. Barriers for electrons failed the same check (1.6 eV off, no better than no change), and oxynitrides, the interface's own dipole and the other properties are unchecked.", "properties": {"barrier for holes": {"bar": "missed, with an error in a change of 0.63 eV, where 0.5 was allowed and predicting no change gives 1.03", "least_change_taken_as_resolved": "0.65 eV"}}, "failed": {"barrier for electrons": "an error in a change of 1.63 eV, against a bar of 0.50 and 1.60 for predicting no change"}}, "known_limit": "Against 12 measured cases on GaN and SiC, ten of this method's conduction edges were within about 0.8 eV, as often high as low. MgO's was about 3 eV too low, and that of an oxide of Al and Ti 1.5 eV too high. So a change in the barrier for electrons between insulators was no better than predicting none.", "caveats": ["By our own rule, a cell is partly crystallised if its cations' strongest Bragg peak is over half a perfect crystal's. Glassy ones have 0.15 to 0.4 of it, and some lie between.", "The hybrid's gaps of these glasses can miss those of real films by about 2 eV either way. Silica's is 9.9 eV against a measured 8.9 (Afanas'ev and Stesmans, 2000), and MgO's barriers on GaN are 2.3 eV for holes and 0.1 for electrons, against a measured 1.2 and 2.8 (Supardan and colleagues, 2019)."], "quench_ps": 13.8, "partly_crystallised": false, "strongest_bragg_peak_of_the_cations": 0.249, "barriers_ev": {"electrons": 0.149, "holes": 1.893}, "r2scan_gap_at_one_k_point_ev": 2.418, "largest_force_left_ev_angstrom": 1.964, "structure_from_learned_potential": {"lattice_angstrom": [[9.228, 5.328, 0.0], [-9.228, 5.328, 0.0], [0.0, 0.0, 48.403]], "sites_fractional": [["Si", 0.0029, 0.5019, 0.566], ["Si", 0.1683, 0.8379, 0.5657], ["Si", 0.9997, 0.9994, 0.5657], ["Si", 0.1673, 0.3335, 0.5672], ["Si", 0.3364, 0.6679, 0.5665], ["Si", 0.3366, 0.1685, 0.5652], ["Si", 0.5015, 0.4988, 0.5665], ["Si", 0.6683, 0.8358, 0.5666], ["Si", 0.497, 0.9977, 0.5661], ["Si", 0.6663, 0.3307, 0.5647], ["Si", 0.8336, 0.6656, 0.5664], ["Si", 0.8315, 0.1682, 0.5655], ["C", 0.1685, 0.669, 0.5537], ["C", 0.3339, 0.0014, 0.5524], ["C", 0.1676, 0.1672, 0.554], ["C", 0.3342, 0.4994, 0.5536], ["C", 0.5012, 0.8333, 0.5534], ["C", 0.5018, 0.3342, 0.5524], ["C", 0.6676, 0.6677, 0.5539], ["C", 0.8346, 0.0025, 0.5532], ["C", 0.6652, 0.1645, 0.5527], ["C", 0.8348, 0.4994, 0.5535], ["C", 0.9992, 0.8329, 0.5531], ["C", 0.0008, 0.3344, 0.5536], ["Si", 0.167, 0.667, 0.5143], ["Si", 0.3335, 0.0003, 0.5138], ["Si", 0.1668, 0.167, 0.5144], ["Si", 0.3335, 0.4998, 0.5145], ["Si", 0.5001, 0.8331, 0.5143], ["Si", 0.5001, 0.3335, 0.5138], ["Si", 0.6666, 0.6669, 0.5145], ["Si", 0.8333, 0.0003, 0.5141], ["Si", 0.6661, 0.166, 0.5139], ["Si", 0.8338, 0.5, 0.5141], ["Si", 0.9997, 0.8332, 0.5141], ["Si", 0.0003, 0.3337, 0.5143], ["C", 0.1667, 0.5, 0.5013], ["C", 0.3333, 0.8333, 0.5013], ["C", 0.1667, 1.0, 0.5013], ["C", 0.3333, 0.3333, 0.5013], ["C", 0.5, 0.6667, 0.5013], ["C", 0.5, 0.1667, 0.5013], ["C", 0.6667, 0.5, 0.5013], ["C", 0.8333, 0.8333, 0.5013], ["C", 0.6667, 1.0, 0.5013], ["C", 0.8333, 0.3333, 0.5013], ["C", 0.0, 0.6667, 0.5013], ["C", 0.0, 0.1667, 0.5013], ["Si", 0.1667, 0.5, 0.4621], ["Si", 0.3333, 0.8333, 0.4621], ["Si", 0.1667, 1.0, 0.4621], ["Si", 0.3333, 0.3333, 0.4621], ["Si", 0.5, 0.6667, 0.4621], ["Si", 0.5, 0.1667, 0.4621], ["Si", 0.6667, 0.5, 0.4621], ["Si", 0.8333, 0.8333, 0.4621], ["Si", 0.6667, 1.0, 0.4621], ["Si", 0.8333, 0.3333, 0.4621], ["Si", 0.0, 0.6667, 0.4621], ["Si", 0.0, 0.1667, 0.4621], ["C", 0.1667, 0.6667, 0.4491], ["C", 0.3333, 0.0, 0.4491], ["C", 0.1667, 0.1667, 0.4491], ["C", 0.3333, 0.5, 0.4491], ["C", 0.5, 0.8333, 0.4491], ["C", 0.5, 0.3333, 0.4491], ["C", 0.6667, 0.6667, 0.4491], ["C", 0.8333, 0.0, 0.4491], ["C", 0.6667, 0.1667, 0.4491], ["C", 0.8333, 0.5, 0.4491], ["C", 0.0, 0.8333, 0.4491], ["C", 0.0, 0.3333, 0.4491], ["Si", 0.1667, 0.6667, 0.4101], ["Si", 0.3333, 0.0, 0.4101], ["Si", 0.1667, 0.1667, 0.4101], ["Si", 0.3333, 0.5, 0.4101], ["Si", 0.5, 0.8333, 0.4101], ["Si", 0.5, 0.3333, 0.4101], ["Si", 0.6667, 0.6667, 0.4101], ["Si", 0.8333, 0.0, 0.4101], ["Si", 0.6667, 0.1667, 0.4101], ["Si", 0.8333, 0.5, 0.4101], ["Si", 0.0, 0.8333, 0.4101], ["Si", 0.0, 0.3333, 0.4101], ["C", 1.0, 0.5, 0.3972], ["C", 0.1667, 0.8333, 0.3972], ["C", 0.0, 0.0, 0.3972], ["C", 0.1667, 0.3333, 0.3972], ["C", 0.3333, 0.6667, 0.3972], ["C", 0.3333, 0.1667, 0.3972], ["C", 0.5, 0.5, 0.3972], ["C", 0.6667, 0.8333, 0.3972], ["C", 0.5, 1.0, 0.3972], ["C", 0.6667, 0.3333, 0.3972], ["C", 0.8333, 0.6667, 0.3972], ["C", 0.8333, 0.1667, 0.3972], ["Si", 1.0, 0.5, 0.3581], ["Si", 0.1667, 0.8333, 0.3581], ["Si", 0.0, 0.0, 0.3581], ["Si", 0.1667, 0.3333, 0.3581], ["Si", 0.3333, 0.6667, 0.3581], ["Si", 0.3333, 0.1667, 0.3581], ["Si", 0.5, 0.5, 0.3581], ["Si", 0.6667, 0.8333, 0.3581], ["Si", 0.5, 1.0, 0.3581], ["Si", 0.6667, 0.3333, 0.3581], ["Si", 0.8333, 0.6667, 0.3581], ["Si", 0.8333, 0.1667, 0.3581], ["C", 0.1667, 0.6667, 0.3451], ["C", 0.3333, 0.0, 0.3451], ["C", 0.1667, 0.1667, 0.3451], ["C", 0.3333, 0.5, 0.3451], ["C", 0.5, 0.8333, 0.3451], ["C", 0.5, 0.3333, 0.3451], ["C", 0.6667, 0.6667, 0.3451], ["C", 0.8333, 0.0, 0.3451], ["C", 0.6667, 0.1667, 0.3451], ["C", 0.8333, 0.5, 0.3451], ["C", 0.0, 0.8333, 0.3451], ["C", 0.0, 0.3333, 0.3451], ["H", 0.1667, 0.6667, 0.323], ["H", 0.3333, 0.0, 0.323], ["H", 0.1667, 0.1667, 0.323], ["H", 0.3333, 0.5, 0.323], ["H", 0.5, 0.8333, 0.323], ["H", 0.5, 0.3333, 0.323], ["H", 0.6667, 0.6667, 0.323], ["H", 0.8333, 0.0, 0.323], ["H", 0.6667, 0.1667, 0.323], ["H", 0.8333, 0.5, 0.323], ["H", 0.0, 0.8333, 0.323], ["H", 0.0, 0.3333, 0.323], ["Si", 0.001, 0.5028, 0.0001], ["Si", 0.1687, 0.8318, 0.9995], ["Si", 0.0054, 0.0031, 0.0009], ["Si", 0.1705, 0.3356, 0.9997], ["Si", 0.3316, 0.6634, 0.9995], ["Si", 0.337, 0.1731, 0.998], ["Si", 0.5003, 0.4999, 0.9993], ["Si", 0.6716, 0.8364, 0.0001], ["Si", 0.5025, 0.0022, 0.0066], ["Si", 0.6697, 0.3397, 0.999], ["Si", 0.8352, 0.6707, 0.0002], ["Si", 0.8381, 0.1686, 0.9989], ["C", 0.1686, 0.6674, 0.0132], ["C", 0.3349, 0.0033, 0.0118], ["C", 0.1714, 0.1695, 0.013], ["C", 0.3356, 0.5018, 0.0132], ["C", 0.501, 0.8334, 0.0123], ["C", 0.5023, 0.3343, 0.0126], ["C", 0.6669, 0.6682, 0.0127], ["C", 0.8363, 0.0029, 0.0134], ["C", 0.6705, 0.1705, 0.0118], ["C", 0.8347, 0.5027, 0.0133], ["C", 0.0041, 0.835, 0.0129], ["C", 0.0018, 0.3351, 0.0122], ["Si", 0.1664, 0.6662, 0.052], ["Si", 0.3329, 0.0009, 0.0523], ["Si", 0.1679, 0.1677, 0.0519], ["Si", 0.3334, 0.5, 0.0519], ["Si", 0.4999, 0.8325, 0.0525], ["Si", 0.5002, 0.3338, 0.0516], ["Si", 0.6667, 0.6666, 0.0518], ["Si", 0.8344, 0.0008, 0.0521], ["Si", 0.668, 0.1681, 0.0523], ["Si", 0.8333, 0.5007, 0.052], ["Si", 0.0005, 0.8331, 0.052], ["Si", 0.0006, 0.3335, 0.0516], ["C", 0.1667, 0.5, 0.0649], ["C", 0.3333, 0.8333, 0.0649], ["C", 0.1667, 1.0, 0.0649], ["C", 0.3333, 0.3333, 0.0649], ["C", 0.5, 0.6667, 0.0649], ["C", 0.5, 0.1667, 0.0649], ["C", 0.6667, 0.5, 0.0649], ["C", 0.8333, 0.8333, 0.0649], ["C", 0.6667, 1.0, 0.0649], ["C", 0.8333, 0.3333, 0.0649], ["C", 0.0, 0.6667, 0.0649], ["C", 0.0, 0.1667, 0.0649], ["Si", 0.1667, 0.5, 0.104], ["Si", 0.3333, 0.8333, 0.104], ["Si", 0.1667, 1.0, 0.104], ["Si", 0.3333, 0.3333, 0.104], ["Si", 0.5, 0.6667, 0.104], ["Si", 0.5, 0.1667, 0.104], ["Si", 0.6667, 0.5, 0.104], ["Si", 0.8333, 0.8333, 0.104], ["Si", 0.6667, 1.0, 0.104], ["Si", 0.8333, 0.3333, 0.104], ["Si", 0.0, 0.6667, 0.104], ["Si", 0.0, 0.1667, 0.104], ["C", 0.1667, 0.6667, 0.1171], ["C", 0.3333, 0.0, 0.1171], ["C", 0.1667, 0.1667, 0.1171], ["C", 0.3333, 0.5, 0.1171], ["C", 0.5, 0.8333, 0.1171], ["C", 0.5, 0.3333, 0.1171], ["C", 0.6667, 0.6667, 0.1171], ["C", 0.8333, 0.0, 0.1171], ["C", 0.6667, 0.1667, 0.1171], ["C", 0.8333, 0.5, 0.1171], ["C", 0.0, 0.8333, 0.1171], ["C", 0.0, 0.3333, 0.1171], ["Si", 0.1667, 0.6667, 0.1561], ["Si", 0.3333, 0.0, 0.1561], ["Si", 0.1667, 0.1667, 0.1561], ["Si", 0.3333, 0.5, 0.1561], ["Si", 0.5, 0.8333, 0.1561], ["Si", 0.5, 0.3333, 0.1561], ["Si", 0.6667, 0.6667, 0.1561], ["Si", 0.8333, 0.0, 0.1561], ["Si", 0.6667, 0.1667, 0.1561], ["Si", 0.8333, 0.5, 0.1561], ["Si", 0.0, 0.8333, 0.1561], ["Si", 0.0, 0.3333, 0.1561], ["C", 1.0, 0.5, 0.1689], ["C", 0.1667, 0.8333, 0.1689], ["C", 0.0, 0.0, 0.1689], ["C", 0.1667, 0.3333, 0.1689], ["C", 0.3333, 0.6667, 0.1689], ["C", 0.3333, 0.1667, 0.1689], ["C", 0.5, 0.5, 0.1689], ["C", 0.6667, 0.8333, 0.1689], ["C", 0.5, 1.0, 0.1689], ["C", 0.6667, 0.3333, 0.1689], ["C", 0.8333, 0.6667, 0.1689], ["C", 0.8333, 0.1667, 0.1689], ["Si", 1.0, 0.5, 0.2081], ["Si", 0.1667, 0.8333, 0.2081], ["Si", 0.0, 0.0, 0.2081], ["Si", 0.1667, 0.3333, 0.2081], ["Si", 0.3333, 0.6667, 0.2081], ["Si", 0.3333, 0.1667, 0.2081], ["Si", 0.5, 0.5, 0.2081], ["Si", 0.6667, 0.8333, 0.2081], ["Si", 0.5, 1.0, 0.2081], ["Si", 0.6667, 0.3333, 0.2081], ["Si", 0.8333, 0.6667, 0.2081], ["Si", 0.8333, 0.1667, 0.2081], ["C", 0.1667, 0.6667, 0.2211], ["C", 0.3333, 0.0, 0.2211], ["C", 0.1667, 0.1667, 0.2211], ["C", 0.3333, 0.5, 0.2211], ["C", 0.5, 0.8333, 0.2211], ["C", 0.5, 0.3333, 0.2211], ["C", 0.6667, 0.6667, 0.2211], ["C", 0.8333, 0.0, 0.2211], ["C", 0.6667, 0.1667, 0.2211], ["C", 0.8333, 0.5, 0.2211], ["C", 0.0, 0.8333, 0.2211], ["C", 0.0, 0.3333, 0.2211], ["H", 0.1667, 0.6667, 0.2432], ["H", 0.3333, 0.0, 0.2432], ["H", 0.1667, 0.1667, 0.2432], ["H", 0.3333, 0.5, 0.2432], ["H", 0.5, 0.8333, 0.2432], ["H", 0.5, 0.3333, 0.2432], ["H", 0.6667, 0.6667, 0.2432], ["H", 0.8333, 0.0, 0.2432], ["H", 0.6667, 0.1667, 0.2432], ["H", 0.8333, 0.5, 0.2432], ["H", 0.0, 0.8333, 0.2432], ["H", 0.0, 0.3333, 0.2432], ["Ba", 0.0975, 0.2796, 0.7432], ["O", 0.8421, 0.6624, 0.6002], ["O", 0.0574, 0.9874, 0.7602], ["O", 0.9891, 0.994, 0.6], ["O", 0.8794, 0.2323, 0.8989], ["Ba", 0.532, 0.6134, 0.7185], ["Ga", 0.8427, 0.5183, 0.9497], ["O", 0.1799, 0.3401, 0.9663], ["O", 0.1705, 0.3998, 0.8692], ["O", 0.4716, 0.9501, 0.9324], ["O", 0.3622, 0.2936, 0.8564], ["O", 0.2887, 0.4097, 0.7037], ["Ga", 0.8053, 0.0339, 0.8909], ["O", 0.3581, 0.8072, 0.8558], ["O", 0.9767, 0.0786, 0.7002], ["Ga", 0.8467, 0.0054, 0.9516], ["Ga", 0.4443, 0.9879, 0.7713], ["O", 0.7872, 0.3988, 0.6455], ["O", 0.611, 0.9397, 0.8851], ["O", 0.6636, 0.2256, 0.7999], ["O", 0.491, 0.4882, 0.9659], ["O", 0.76, 0.0875, 0.6488], ["Ga", 0.2887, 0.8663, 0.8262], ["Ga", 0.1999, 0.7556, 0.7236], ["O", 0.9997, 0.6379, 0.7235], ["Ba", 0.5604, 0.668, 0.6428], ["O", 0.307, 0.6949, 0.7053], ["Ga", 0.1813, 0.505, 0.6171], ["O", 0.2303, 0.7333, 0.9104], ["O", 0.8839, 0.3747, 0.7544], ["O", 0.0158, 0.395, 0.7003], ["Ba", 0.6435, 0.6665, 0.9261], ["Ga", 0.7414, 0.3441, 0.8305], ["Ga", 0.7013, 0.204, 0.6288], ["O", 0.3517, 0.1758, 0.5995], ["Ba", 0.5283, 0.0479, 0.6975], ["O", 0.6138, 0.0455, 0.7516], ["Ga", 0.8972, 0.5583, 0.6238], ["O", 0.8577, 0.9455, 0.9169], ["O", 0.8808, 0.925, 0.6477], ["Ba", 0.1141, 0.4494, 0.9249], ["O", 0.4858, 0.9951, 0.5995], ["Ba", 0.1146, 0.1273, 0.8127], ["O", 0.2412, 0.9445, 0.7116], ["O", 0.2055, 0.0027, 0.6448], ["Ba", 0.9267, 0.6479, 0.7786], ["O", 0.834, 0.6695, 0.9664], ["O", 0.393, 0.1291, 0.7639], ["Ba", 0.2018, 0.2311, 0.6626], ["Ba", 0.2365, 0.5475, 0.8209], ["Ba", 0.5204, 0.3994, 0.7889], ["O", 0.664, 0.3247, 0.5989], ["Ba", 0.6496, 0.0032, 0.8319], ["O", 0.5161, 0.1477, 0.6424], ["Ga", 0.8898, 0.4349, 0.7181], ["O", 0.303, 0.0434, 0.8284], ["O", 0.9951, 0.5088, 0.9664], ["O", 0.6851, 0.3499, 0.9654], ["O", 0.1943, 0.2156, 0.9158], ["Ba", 0.7901, 0.9156, 0.7497], ["O", 0.2616, 0.3715, 0.7898], ["Ga", 0.511, 0.329, 0.6187], ["Ga", 0.8204, 0.008, 0.678], ["Ga", 0.3104, 0.7973, 0.9453], ["O", 0.183, 0.8351, 0.9661], ["Ga", 0.3491, 0.0165, 0.6209], ["O", 0.7679, 0.5223, 0.8243], ["Ga", 0.2894, 0.3376, 0.8861], ["O", 0.9094, 0.0824, 0.857], ["O", 0.1738, 0.8608, 0.5993], ["O", 0.1622, 0.3384, 0.601], ["Ga", 0.4146, 0.1538, 0.8576], ["O", 0.2502, 0.835, 0.7589], ["O", 0.6138, 0.2231, 0.8571], ["O", 0.3286, 0.6629, 0.9659], ["O", 0.8203, 0.1639, 0.5999], ["O", 0.9974, 0.714, 0.6452], ["Ga", 0.2205, 0.9977, 0.7478], ["O", 0.8365, 0.1609, 0.965], ["Ga", 0.8265, 0.0064, 0.6189], ["O", 0.2352, 0.5078, 0.6522], ["Ga", 0.3271, 0.3349, 0.9451], ["O", 0.3366, 0.1799, 0.9642], ["Ba", 0.9691, 0.6244, 0.8642], ["O", 0.7047, 0.3423, 0.7026], ["O", 0.4002, 0.4686, 0.9137], ["Ga", 0.7669, 0.2016, 0.772], ["O", 0.0021, 0.0028, 0.9674], ["O", 0.3336, 0.6616, 0.6003], ["O", 0.9289, 0.3806, 0.8408], ["O", 0.6812, 0.847, 0.9665], ["O", 0.8303, 0.5267, 0.9132], ["Ba", 0.1386, 0.9663, 0.9243], ["Ga", 0.9756, 0.2778, 0.8648], ["O", 0.6551, 0.8808, 0.6956], ["Ga", 0.4061, 0.8852, 0.8917], ["O", 0.6811, 0.6431, 0.7617], ["Ba", 0.9718, 0.819, 0.6903], ["O", 0.1096, 0.7141, 0.8194], ["O", 0.0118, 0.5052, 0.6013], ["O", 0.6777, 0.8476, 0.6004], ["O", 0.5066, 0.485, 0.6001], ["O", 0.8733, 0.1204, 0.7848], ["O", 0.7086, 0.6132, 0.6825], ["Ba", 0.6305, 0.2091, 0.9158], ["O", 0.4309, 0.8782, 0.8012], ["Ga", 0.6752, 0.4346, 0.6734], ["Ga", 0.0367, 0.8782, 0.6251], ["Ga", 0.2022, 0.5112, 0.6899], ["O", 0.5028, 0.3894, 0.6533], ["O", 0.3696, 0.0443, 0.8894]]}, "structure_after_r2scan": {"lattice_angstrom": [[9.228, 5.328, 0.0], [-9.228, 5.328, 0.0], [0.0, 0.0, 48.403]], "sites_fractional": [["Si", 1.0, 0.5, 0.5659], ["Si", 0.1667, 0.8362, 0.5659], ["Si", 0.9986, 0.9981, 0.566], ["Si", 0.1655, 0.3321, 0.5669], ["Si", 0.3341, 0.6663, 0.5666], ["Si", 0.3342, 0.1658, 0.565], ["Si", 0.4996, 0.4994, 0.5657], ["Si", 0.667, 0.8344, 0.5668], ["Si", 0.4959, 0.9963, 0.566], ["Si", 0.6641, 0.3288, 0.5647], ["Si", 0.8321, 0.6642, 0.5665], ["Si", 0.8296, 0.1664, 0.5658], ["C", 0.1665, 0.6674, 0.5538], ["C", 0.3323, 0.9996, 0.5523], ["C", 0.1661, 0.1658, 0.554], ["C", 0.3323, 0.4987, 0.5534], ["C", 0.4998, 0.8317, 0.5535], ["C", 0.4997, 0.333, 0.5524], ["C", 0.6668, 0.6672, 0.5538], ["C", 0.8337, 0.0012, 0.5534], ["C", 0.6639, 0.1636, 0.5527], ["C", 0.8325, 0.4977, 0.5535], ["C", 0.9979, 0.8318, 0.5533], ["C", 0.999, 0.333, 0.5536], ["Si", 0.1668, 0.6669, 0.5144], ["Si", 0.3332, 0.9999, 0.5138], ["Si", 0.1665, 0.1666, 0.5144], ["Si", 0.3331, 0.4997, 0.5144], ["Si", 0.4999, 0.8327, 0.5144], ["Si", 0.4998, 0.3332, 0.5138], ["Si", 0.6667, 0.6671, 0.5145], ["Si", 0.8332, 0.0001, 0.5143], ["Si", 0.666, 0.1658, 0.5139], ["Si", 0.8334, 0.4997, 0.5142], ["Si", 0.9995, 0.833, 0.5142], ["Si", 0.9999, 0.3333, 0.5143], ["C", 0.1667, 0.5, 0.5013], ["C", 0.3333, 0.8333, 0.5013], ["C", 0.1667, 1.0, 0.5013], ["C", 0.3333, 0.3333, 0.5013], ["C", 0.5, 0.6667, 0.5013], ["C", 0.5, 0.1667, 0.5013], ["C", 0.6667, 0.5, 0.5013], ["C", 0.8333, 0.8333, 0.5013], ["C", 0.6667, 1.0, 0.5013], ["C", 0.8333, 0.3333, 0.5013], ["C", 0.0, 0.6667, 0.5013], ["C", 0.0, 0.1667, 0.5013], ["Si", 0.1667, 0.5, 0.4621], ["Si", 0.3333, 0.8333, 0.4621], ["Si", 0.1667, 1.0, 0.4621], ["Si", 0.3333, 0.3333, 0.4621], ["Si", 0.5, 0.6667, 0.4621], ["Si", 0.5, 0.1667, 0.4621], ["Si", 0.6667, 0.5, 0.4621], ["Si", 0.8333, 0.8333, 0.4621], ["Si", 0.6667, 1.0, 0.4621], ["Si", 0.8333, 0.3333, 0.4621], ["Si", 0.0, 0.6667, 0.4621], ["Si", 0.0, 0.1667, 0.4621], ["C", 0.1667, 0.6667, 0.4491], ["C", 0.3333, 0.0, 0.4491], ["C", 0.1667, 0.1667, 0.4491], ["C", 0.3333, 0.5, 0.4491], ["C", 0.5, 0.8333, 0.4491], ["C", 0.5, 0.3333, 0.4491], ["C", 0.6667, 0.6667, 0.4491], ["C", 0.8333, 0.0, 0.4491], ["C", 0.6667, 0.1667, 0.4491], ["C", 0.8333, 0.5, 0.4491], ["C", 0.0, 0.8333, 0.4491], ["C", 0.0, 0.3333, 0.4491], ["Si", 0.1667, 0.6667, 0.4101], ["Si", 0.3333, 0.0, 0.4101], ["Si", 0.1667, 0.1667, 0.4101], ["Si", 0.3333, 0.5, 0.4101], ["Si", 0.5, 0.8333, 0.4101], ["Si", 0.5, 0.3333, 0.4101], ["Si", 0.6667, 0.6667, 0.4101], ["Si", 0.8333, 0.0, 0.4101], ["Si", 0.6667, 0.1667, 0.4101], ["Si", 0.8333, 0.5, 0.4101], ["Si", 0.0, 0.8333, 0.4101], ["Si", 0.0, 0.3333, 0.4101], ["C", 1.0, 0.5, 0.3972], ["C", 0.1667, 0.8333, 0.3972], ["C", 0.0, 0.0, 0.3972], ["C", 0.1667, 0.3333, 0.3972], ["C", 0.3333, 0.6667, 0.3972], ["C", 0.3333, 0.1667, 0.3972], ["C", 0.5, 0.5, 0.3972], ["C", 0.6667, 0.8333, 0.3972], ["C", 0.5, 1.0, 0.3972], ["C", 0.6667, 0.3333, 0.3972], ["C", 0.8333, 0.6667, 0.3972], ["C", 0.8333, 0.1667, 0.3972], ["Si", 1.0, 0.5, 0.3581], ["Si", 0.1667, 0.8333, 0.3581], ["Si", 0.0, 0.0, 0.3581], ["Si", 0.1667, 0.3333, 0.3581], ["Si", 0.3333, 0.6667, 0.3581], ["Si", 0.3333, 0.1667, 0.3581], ["Si", 0.5, 0.5, 0.3581], ["Si", 0.6667, 0.8333, 0.3581], ["Si", 0.5, 1.0, 0.3581], ["Si", 0.6667, 0.3333, 0.3581], ["Si", 0.8333, 0.6667, 0.3581], ["Si", 0.8333, 0.1667, 0.3581], ["C", 0.1667, 0.6667, 0.3451], ["C", 0.3333, 0.0, 0.3451], ["C", 0.1667, 0.1667, 0.3451], ["C", 0.3333, 0.5, 0.3451], ["C", 0.5, 0.8333, 0.3451], ["C", 0.5, 0.3333, 0.3451], ["C", 0.6667, 0.6667, 0.3451], ["C", 0.8333, 0.0, 0.3451], ["C", 0.6667, 0.1667, 0.3451], ["C", 0.8333, 0.5, 0.3451], ["C", 0.0, 0.8333, 0.3451], ["C", 0.0, 0.3333, 0.3451], ["H", 0.1667, 0.6667, 0.323], ["H", 0.3333, 0.0, 0.323], ["H", 0.1667, 0.1667, 0.323], ["H", 0.3333, 0.5, 0.323], ["H", 0.5, 0.8333, 0.323], ["H", 0.5, 0.3333, 0.323], ["H", 0.6667, 0.6667, 0.323], ["H", 0.8333, 0.0, 0.323], ["H", 0.6667, 0.1667, 0.323], ["H", 0.8333, 0.5, 0.323], ["H", 0.0, 0.8333, 0.323], ["H", 0.0, 0.3333, 0.323], ["Si", 0.9986, 0.5012, 0.0001], ["Si", 0.1667, 0.83, 0.9998], ["Si", 0.0023, 0.0006, 0.0009], ["Si", 0.1666, 0.3327, 0.9998], ["Si", 0.3309, 0.6604, 0.0001], ["Si", 0.3339, 0.1682, 0.9982], ["Si", 0.4961, 0.4949, 0.9991], ["Si", 0.6678, 0.8338, 0.0007], ["Si", 0.5006, 0.999, 0.0013], ["Si", 0.6673, 0.3364, 0.9992], ["Si", 0.8321, 0.6686, 0.9998], ["Si", 0.8358, 0.1672, 0.9989], ["C", 0.1669, 0.6652, 0.0132], ["C", 0.334, 0.0005, 0.0116], ["C", 0.1685, 0.167, 0.013], ["C", 0.3328, 0.4978, 0.0133], ["C", 0.4988, 0.832, 0.0124], ["C", 0.5, 0.3314, 0.0126], ["C", 0.6638, 0.6649, 0.0125], ["C", 0.8343, 0.001, 0.0134], ["C", 0.6675, 0.1672, 0.0113], ["C", 0.8325, 0.5013, 0.0132], ["C", 0.0014, 0.8329, 0.0128], ["C", 0.9996, 0.3338, 0.0123], ["Si", 0.1662, 0.6658, 0.0519], ["Si", 0.3338, 0.0005, 0.0517], ["Si", 0.1674, 0.1671, 0.0518], ["Si", 0.3331, 0.4994, 0.0519], ["Si", 0.4995, 0.8333, 0.0521], ["Si", 0.4998, 0.3331, 0.0515], ["Si", 0.6659, 0.6658, 0.0517], ["Si", 0.834, 0.0006, 0.052], ["Si", 0.6665, 0.1665, 0.0517], ["Si", 0.8329, 0.5004, 0.0519], ["Si", 0.0002, 0.8328, 0.0518], ["Si", 0.0001, 0.3332, 0.0516], ["C", 0.1667, 0.5, 0.0649], ["C", 0.3333, 0.8333, 0.0649], ["C", 0.1667, 1.0, 0.0649], ["C", 0.3333, 0.3333, 0.0649], ["C", 0.5, 0.6667, 0.0649], ["C", 0.5, 0.1667, 0.0649], ["C", 0.6667, 0.5, 0.0649], ["C", 0.8333, 0.8333, 0.0649], ["C", 0.6667, 1.0, 0.0649], ["C", 0.8333, 0.3333, 0.0649], ["C", 0.0, 0.6667, 0.0649], ["C", 0.0, 0.1667, 0.0649], ["Si", 0.1667, 0.5, 0.104], ["Si", 0.3333, 0.8333, 0.104], ["Si", 0.1667, 1.0, 0.104], ["Si", 0.3333, 0.3333, 0.104], ["Si", 0.5, 0.6667, 0.104], ["Si", 0.5, 0.1667, 0.104], ["Si", 0.6667, 0.5, 0.104], ["Si", 0.8333, 0.8333, 0.104], ["Si", 0.6667, 1.0, 0.104], ["Si", 0.8333, 0.3333, 0.104], ["Si", 0.0, 0.6667, 0.104], ["Si", 0.0, 0.1667, 0.104], ["C", 0.1667, 0.6667, 0.1171], ["C", 0.3333, 0.0, 0.1171], ["C", 0.1667, 0.1667, 0.1171], ["C", 0.3333, 0.5, 0.1171], ["C", 0.5, 0.8333, 0.1171], ["C", 0.5, 0.3333, 0.1171], ["C", 0.6667, 0.6667, 0.1171], ["C", 0.8333, 0.0, 0.1171], ["C", 0.6667, 0.1667, 0.1171], ["C", 0.8333, 0.5, 0.1171], ["C", 0.0, 0.8333, 0.1171], ["C", 0.0, 0.3333, 0.1171], ["Si", 0.1667, 0.6667, 0.1561], ["Si", 0.3333, 0.0, 0.1561], ["Si", 0.1667, 0.1667, 0.1561], ["Si", 0.3333, 0.5, 0.1561], ["Si", 0.5, 0.8333, 0.1561], ["Si", 0.5, 0.3333, 0.1561], ["Si", 0.6667, 0.6667, 0.1561], ["Si", 0.8333, 0.0, 0.1561], ["Si", 0.6667, 0.1667, 0.1561], ["Si", 0.8333, 0.5, 0.1561], ["Si", 0.0, 0.8333, 0.1561], ["Si", 0.0, 0.3333, 0.1561], ["C", 1.0, 0.5, 0.1689], ["C", 0.1667, 0.8333, 0.1689], ["C", 0.0, 0.0, 0.1689], ["C", 0.1667, 0.3333, 0.1689], ["C", 0.3333, 0.6667, 0.1689], ["C", 0.3333, 0.1667, 0.1689], ["C", 0.5, 0.5, 0.1689], ["C", 0.6667, 0.8333, 0.1689], ["C", 0.5, 1.0, 0.1689], ["C", 0.6667, 0.3333, 0.1689], ["C", 0.8333, 0.6667, 0.1689], ["C", 0.8333, 0.1667, 0.1689], ["Si", 1.0, 0.5, 0.2081], ["Si", 0.1667, 0.8333, 0.2081], ["Si", 0.0, 0.0, 0.2081], ["Si", 0.1667, 0.3333, 0.2081], ["Si", 0.3333, 0.6667, 0.2081], ["Si", 0.3333, 0.1667, 0.2081], ["Si", 0.5, 0.5, 0.2081], ["Si", 0.6667, 0.8333, 0.2081], ["Si", 0.5, 1.0, 0.2081], ["Si", 0.6667, 0.3333, 0.2081], ["Si", 0.8333, 0.6667, 0.2081], ["Si", 0.8333, 0.1667, 0.2081], ["C", 0.1667, 0.6667, 0.2211], ["C", 0.3333, 0.0, 0.2211], ["C", 0.1667, 0.1667, 0.2211], ["C", 0.3333, 0.5, 0.2211], ["C", 0.5, 0.8333, 0.2211], ["C", 0.5, 0.3333, 0.2211], ["C", 0.6667, 0.6667, 0.2211], ["C", 0.8333, 0.0, 0.2211], ["C", 0.6667, 0.1667, 0.2211], ["C", 0.8333, 0.5, 0.2211], ["C", 0.0, 0.8333, 0.2211], ["C", 0.0, 0.3333, 0.2211], ["H", 0.1667, 0.6667, 0.2432], ["H", 0.3333, 0.0, 0.2432], ["H", 0.1667, 0.1667, 0.2432], ["H", 0.3333, 0.5, 0.2432], ["H", 0.5, 0.8333, 0.2432], ["H", 0.5, 0.3333, 0.2432], ["H", 0.6667, 0.6667, 0.2432], ["H", 0.8333, 0.0, 0.2432], ["H", 0.6667, 0.1667, 0.2432], ["H", 0.8333, 0.5, 0.2432], ["H", 0.0, 0.8333, 0.2432], ["H", 0.0, 0.3333, 0.2432], ["Ba", 0.058, 0.2418, 0.7413], ["O", 0.8403, 0.6593, 0.6003], ["O", 0.9996, 0.9202, 0.763], ["O", 0.99, 0.9926, 0.6005], ["O", 0.8418, 0.2063, 0.899], ["Ba", 0.4952, 0.57, 0.7166], ["Ga", 0.8349, 0.5151, 0.9499], ["O", 0.1698, 0.3329, 0.9662], ["O", 0.1354, 0.3584, 0.8685], ["O", 0.4903, 0.9733, 0.9484], ["O", 0.3612, 0.2794, 0.8595], ["O", 0.2509, 0.3704, 0.7018], ["Ga", 0.7681, 0.0085, 0.892], ["O", 0.3148, 0.7638, 0.8539], ["O", 0.9211, 0.0297, 0.7055], ["Ga", 0.8407, 0.0014, 0.952], ["Ga", 0.4007, 0.9508, 0.771], ["O", 0.7771, 0.3885, 0.6455], ["O", 0.5718, 0.8904, 0.8877], ["O", 0.6248, 0.1884, 0.7981], ["O", 0.4805, 0.4775, 0.9657], ["O", 0.7726, 0.0888, 0.6488], ["Ga", 0.2408, 0.8324, 0.8262], ["Ga", 0.1585, 0.7132, 0.7243], ["O", 0.9584, 0.5956, 0.7235], ["Ba", 0.5399, 0.6642, 0.6426], ["O", 0.2709, 0.6558, 0.707], ["Ga", 0.1731, 0.5012, 0.6166], ["O", 0.2527, 0.7293, 0.9142], ["O", 0.8483, 0.3225, 0.7517], ["O", 0.9813, 0.3606, 0.6975], ["Ba", 0.5984, 0.6653, 0.9276], ["Ga", 0.7011, 0.3004, 0.8293], ["Ga", 0.6959, 0.1925, 0.6296], ["O", 0.3486, 0.1709, 0.5996], ["Ba", 0.4815, 0.0092, 0.6963], ["O", 0.5665, 0.0043, 0.7504], ["Ga", 0.8875, 0.5493, 0.6241], ["O", 0.8374, 0.9324, 0.9172], ["O", 0.8794, 0.9174, 0.6483], ["Ba", 0.097, 0.4405, 0.9254], ["O", 0.4846, 0.9928, 0.5993], ["Ba", 0.0586, 0.0789, 0.8116], ["O", 0.1966, 0.9019, 0.7131], ["O", 0.2039, 0.9951, 0.6451], ["Ba", 0.878, 0.6065, 0.7773], ["O", 0.829, 0.668, 0.9658], ["O", 0.3378, 0.0842, 0.7653], ["Ba", 0.1786, 0.214, 0.6574], ["Ba", 0.184, 0.5084, 0.8206], ["Ba", 0.467, 0.3524, 0.7903], ["O", 0.6565, 0.3201, 0.5991], ["Ba", 0.6117, 0.9592, 0.8308], ["O", 0.5132, 0.1193, 0.6451], ["Ga", 0.8534, 0.3946, 0.7163], ["O", 0.2501, 0.0054, 0.833], ["O", 0.989, 0.5059, 0.9663], ["O", 0.6799, 0.3479, 0.9655], ["O", 0.1849, 0.1863, 0.9161], ["Ba", 0.7422, 0.8716, 0.7494], ["O", 0.208, 0.3237, 0.7904], ["Ga", 0.5049, 0.3346, 0.6159], ["Ga", 0.7917, 0.9816, 0.6779], ["Ga", 0.3232, 0.8054, 0.9486], ["O", 0.1768, 0.827, 0.9661], ["Ga", 0.3505, 0.0133, 0.6215], ["O", 0.7137, 0.4742, 0.8234], ["Ga", 0.2644, 0.3119, 0.8868], ["O", 0.8651, 0.0495, 0.8572], ["O", 0.1722, 0.8575, 0.5995], ["O", 0.1596, 0.3358, 0.6009], ["Ga", 0.3836, 0.1204, 0.8596], ["O", 0.2064, 0.7883, 0.7598], ["O", 0.578, 0.1723, 0.8554], ["O", 0.3296, 0.6564, 0.9664], ["O", 0.8164, 0.1592, 0.6001], ["O", 0.9913, 0.7039, 0.6457], ["Ga", 0.1672, 0.9447, 0.7497], ["O", 0.8375, 0.1607, 0.9649], ["Ga", 0.8276, 0.0014, 0.6191], ["O", 0.2209, 0.4991, 0.6518], ["Ga", 0.3105, 0.3174, 0.9455], ["O", 0.3317, 0.172, 0.9643], ["Ba", 0.8975, 0.5896, 0.8621], ["O", 0.6683, 0.3089, 0.7015], ["O", 0.3646, 0.4514, 0.9139], ["Ga", 0.7239, 0.1571, 0.7706], ["O", 0.9967, 0.9988, 0.9672], ["O", 0.3286, 0.6572, 0.6004], ["O", 0.8915, 0.3493, 0.8405], ["O", 0.6769, 0.8452, 0.9672], ["O", 0.8314, 0.5184, 0.913], ["Ba", 0.106, 0.9315, 0.9252], ["Ga", 0.9379, 0.2472, 0.8651], ["O", 0.6114, 0.844, 0.6891], ["Ga", 0.3769, 0.8496, 0.8876], ["O", 0.6312, 0.5962, 0.7616], ["Ba", 0.9381, 0.7885, 0.6908], ["O", 0.0595, 0.6832, 0.8197], ["O", 0.0051, 0.5007, 0.6012], ["O", 0.6764, 0.8445, 0.6007], ["O", 0.5028, 0.4896, 0.5994], ["O", 0.8204, 0.0684, 0.7852], ["O", 0.6804, 0.5846, 0.681], ["Ba", 0.5999, 0.1943, 0.9194], ["O", 0.3873, 0.8521, 0.8022], ["Ga", 0.6487, 0.4061, 0.672], ["Ga", 0.0349, 0.8688, 0.6254], ["Ga", 0.17, 0.4793, 0.689], ["O", 0.4784, 0.3607, 0.6515], ["O", 0.3503, 0.0101, 0.8914]]}, "definitions": "The barrier for holes is the channel's valence edge less the insulator's, and that for electrons is the insulator's conduction edge less the channel's. By our own rule, the glass's valence edge passes over one filled level for every 20 anions, which in oxides usually puts it 0.2 to 0.7 eV under the highest, and with nitrogen can put it further. Its conduction edge passes over up to as many empty levels that are spread over fewer than ten atoms.", "run_times": ["r²SCAN and HSE06 on the channel's crystal (8 atoms): 8 s on 16 vCPUs (Intel Xeon).", "melt, quench and vibrations of the glass with PET-MAD, 6 runs (108 atoms): 1,372 to 1,955 s each on 4 vCPUs (AMD EPYC).", "r²SCAN relaxation of the glass in the DFT code, 6 runs (108 atoms): 368 to 705 s each on 16 vCPUs (Intel Xeon).", "levels of the glass in the DFT code, once with HSE06 and twice with dielectric-dependent PBE0, 6 runs (108 atoms): 578 to 1,204 s each on 16 vCPUs (Intel Xeon).", "melt and quench of the insulator on the channel with PET-MAD, 10 runs (279 atoms): 1,288 to 1,830 s each on 16 vCPUs (AMD EPYC).", "r²SCAN relaxation of the stack in the DFT code, 10 runs (375 atoms): 251 to 563 s each on 16 vCPUs (Intel Xeon)."]}